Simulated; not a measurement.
{"formula": "Ti2NbRu3", "space_group": "P4/mmm", "property": "relaxed structure and formation energy", "method": {"name": "r²SCAN", "program": "dft", "known_error": "On alloys and other crystals with few anions or none in our tests, it missed measured formation enthalpies by 0.05 eV per atom and volumes by 1.5% on average. Its competing phases and elements may have used any of our builds. Put on one zero, their energies agreed within 0.13 meV per atom in nine of ten, but about one magnetic run in fifty ended in another state."}, "notes": ["A learned potential took the relaxation's first steps, and DFT finished it. No distortion of lower symmetry was looked for, except any that an order of spins or orbitals brings, so the crystal may be unstable against one.", "The hull is built from a list of measured and predicted phases of these elements, in the same method. Most of those were relaxed by a learned potential and then loosely by DFT, which in a few left the potential's cell as it was.", "In our tests the cohesive energies of 22 transition metals missed by 0.4 eV per atom on average, and a compound carries its elements' errors in proportion.", "The states at the Fermi level are averaged over about 0.1 eV.", "A label such as Ru1 counts that element's sites, in the structure's order.", "The formation energy is relative to ω-Ti (lower in r²SCAN than its usual form), bcc Nb and hcp Ru.", "Our list of phases has no other structure of this formula, so none was compared."], "structure": {"cell": {"a": 3.083, "c": 9.369}, "sites": [["Ti", "2g", 0, 0, 0.3371], ["Nb", "1a", 0, 0, 0], ["Ru", "1d", 0.5, 0.5, 0.5], ["Ru", "2h", 0.5, 0.5, 0.1766]], "relaxed_in": "r²SCAN", "before_relaxation": {"source": "a calculated one from the Alexandria database", "space_group": "P4/mmm", "cell": {"a": 3.086, "c": 9.5}, "sites": [["Ti", "2g", 0, 0, 0.3374], ["Nb", "1a", 0, 0, 0], ["Ru", "1d", 0.5, 0.5, 0.5], ["Ru", "2h", 0.5, 0.5, 0.1796]]}}, "values": {"formation_energy_eV_per_atom": -0.646, "energy_above_hull_meV_per_atom": 16, "cohesive_energy_eV_per_atom": 6.43, "band_gap_eV": 0.0, "states_at_fermi_level_per_eV_per_atom": 0.48, "unenhanced_sommerfeld_coefficient_mJ_per_K2_per_mol_of_atoms": 1.13, "density_g_per_cm3": 9.17, "volume_Å3_per_atom": 14.84, "magnetic_order": "none", "dimensions_of_bonding": 3, "is_polar": false, "nearest_neighbours_Å": {"Ti–Ru": 2.65, "Nb–Ru": 2.74}, "neighbours": {"Ti": "8 Ru (4 at 2.65 and 4 at 2.66 Å), 5 Ti (1 at 3.05 and 4 at 3.08 Å) and 1 Nb at 3.16 Å", "Nb": "8 Ru at 2.74 Å, 4 Nb at 3.08 Å and 2 Ti at 3.16 Å", "Ru1": "8 Ti at 2.66 Å and 6 Ru (2 at 3.03 and 4 at 3.08 Å)", "Ru2": "4 Ti at 2.65 Å, 4 Nb at 2.74 Å and 5 Ru (1 at 3.03 and 4 at 3.08 Å)"}, "lowest_mixture_of_other_formulas": [{"formula": "TiRu", "space_group": "Pm-3m", "share_of_atoms": 0.667, "formation_energy_eV_per_atom": -0.839, "structure_is_from": "the Materials Project"}, {"formula": "NbRu", "space_group": "Immm", "share_of_atoms": 0.333, "formation_energy_eV_per_atom": -0.309, "structure_is_by_analogy": true}], "energy_above_that_mixture_meV_per_atom": 16}, "notes_on_the_results": {"notes": ["No lower state came from starting with parallel or opposed spins."]}, "run_times": {"relaxation_and_ground_state": ["The learned potential PET-MAD, first guess at the structure, which DFT may not use (6 atoms): 11 s on 4 vCPUs (AMD EPYC).", "r²SCAN single point, 12 runs: from 6 s (6 atoms, 400 k-points, light settings) to 27 s (12 atoms, 200 k-points, spin-polarised, light settings) on 4 vCPUs (AMD EPYC), summing to 2.4 min.", "r²SCAN relaxation (6 atoms, 392 k-points, 6 steps): 14 s on 4 vCPUs (AMD EPYC).", "r²SCAN relaxation (6 atoms, 972 k-points, 5 steps): 7 s on 16 vCPUs (AMD EPYC).", "r²SCAN single point with band energies (6 atoms, 486 k-points, bands at 234 k-points): 15 s on 4 vCPUs (AMD EPYC).", "Together these used 14 vCPU-minutes."]}}